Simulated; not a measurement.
{"series": "1.41 guests per nm² at the asymmetric 61.9° boundary (1 -5 5)/(-7 -1 1) (Σ17) of Mo (bcc)", "what_changes": "the guest", "about": "These values are gathered from the members' own records, and the series may have further members that aren't given here. A pair of members is compared in the methods that have both. The methods disagree on it if two put it in opposite orders, each by more than any stated margin, and it's otherwise too close to tell if one is within that margin. Signs are counted likewise. A percentage is null where the mean size is within the margin. Agreement between methods doesn't show that they're right.", "quantities": [{"quantity": "the added specific resistance at 300 K, in fΩ m²", "methods_and_checks": ["Plane-wave DFT, of one flat boundary in a small repeat, which r²SCAN relaxed from learned potentials' proposals. Clean, it has about 0.95 fΩ m² in r²SCAN. A resistance is from the Landauer transmission, and leaves out the perfect crystals' ballistic one. We found no usable measurement of what a known amount of an impurity adds to a boundary's resistance. On elemental metals' clean boundaries this method missed its lab check, as in earlier studies, since real polycrystals resisted up to several times as much. These energies haven't been compared with measurements."], "members": [{"member": "C", "r²SCAN": 0.112, "PBEsol": 0.112, "LAK": 0.111}, {"member": "O", "note": "The host has changed its form, which the added resistance includes. With the guests taken out again, r²SCAN relaxes it to 0.43 eV a repeat above the clean form, where it has 0.965 fΩ m² against the clean form's 0.952.", "r²SCAN": 0.115, "PBEsol": 0.112, "LAK": 0.121}], "agreement": {"margin": 0.02, "all methods": {"on_each_member's_sign": {"agree": 2, "disagree": 0}, "on_each_pair's_order": {"agree": 0, "disagree": 0, "too_close_to_tell": 1}}, "PBEsol against r²SCAN": {"on_each_member's_sign": {"agree": 2, "disagree": 0}, "on_each_pair's_order": {"agree": 0, "disagree": 0, "too_close_to_tell": 1}, "mean_difference": -0.0015, "mean_absolute_difference_as_percent_of_the_mean_size": 1.3, "mean_absolute_difference_in_changes_between_members_as_percent_of_their_mean_size": null}, "LAK against r²SCAN": {"on_each_member's_sign": {"agree": 2, "disagree": 0}, "on_each_pair's_order": {"agree": 0, "disagree": 0, "too_close_to_tell": 1}, "mean_difference": 0.0025, "mean_absolute_difference_as_percent_of_the_mean_size": 3.1, "mean_absolute_difference_in_changes_between_members_as_percent_of_their_mean_size": null}}}, {"quantity": "the segregation energy from the bulk, in eV for each guest, which favours the boundary if negative", "methods_and_checks": ["Plane-wave DFT, of one flat boundary in a small repeat, which r²SCAN relaxed from learned potentials' proposals. Clean, it has about 0.95 fΩ m² in r²SCAN. A resistance is from the Landauer transmission, and leaves out the perfect crystals' ballistic one. We found no usable measurement of what a known amount of an impurity adds to a boundary's resistance. On elemental metals' clean boundaries this method missed its lab check, as in earlier studies, since real polycrystals resisted up to several times as much. These energies haven't been compared with measurements."], "members": [{"member": "C", "r²SCAN": -2.41, "PBEsol": -2.44, "RPBE": -2.21}, {"member": "O", "note": "The host has changed its form, which the added resistance includes. With the guests taken out again, r²SCAN relaxes it to 0.43 eV a repeat above the clean form, where it has 0.965 fΩ m² against the clean form's 0.952.", "r²SCAN": -2.6, "PBEsol": -2.57, "RPBE": -2.48}], "agreement": {"margin": 0.1, "all methods": {"on_each_member's_sign": {"agree": 2, "disagree": 0}, "on_each_pair's_order": {"agree": 1, "disagree": 0}}, "PBEsol against r²SCAN": {"on_each_member's_sign": {"agree": 2, "disagree": 0}, "on_each_pair's_order": {"agree": 1, "disagree": 0}, "mean_difference": 0.0, "mean_absolute_difference_as_percent_of_the_mean_size": 1.2, "mean_absolute_difference_in_changes_between_members_as_percent_of_their_mean_size": 31.6}, "RPBE against r²SCAN": {"on_each_member's_sign": {"agree": 2, "disagree": 0}, "on_each_pair's_order": {"agree": 1, "disagree": 0}, "mean_difference": 0.16, "mean_absolute_difference_as_percent_of_the_mean_size": 6.4, "mean_absolute_difference_in_changes_between_members_as_percent_of_their_mean_size": 42.1}}}]}